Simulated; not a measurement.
{"formula": "NdGaO3", "space_group": "Pnma", "property": "the electronic and static permittivities, Born charges and optical vibrations at Γ", "method": {"name": "the dielectric response, starting from the crystal as relaxed in HSE06+D3", "program": "our DFT code", "run_in": "HSE06+D3", "by_quantity": ["birefringence: HSE06+D3, of the electrons alone, at long wavelengths; in size", "refractive index: HSE06+D3, of the electrons alone, at long wavelengths"], "in_general": "Perturbation theory gives the electronic permittivity and, except in most magnets, the Born charges. Where it can't take the ground state's functional, another stands in. Harmonic vibrations give the ions' part. Against measurements, r²SCAN's electronic permittivity was typically 5% off (HSE06's 2%), at worst 31% high or 66% low, and the top frequency 3%. Across 120 crystals, r²SCAN's static permittivity was typically 4% off below 20, and 21% above. Our DFT code gives the electrons' response and force constants. A repeat uses VASP. Our own scripts take slopes where runs give only forces or Berry phases, impose symmetry and sum rules, find the modes, and apply Gonze and Lee's formulas.", "caveats": ["Our DFT code calculated the response to a field and the vibrations at Γ by perturbation theory in HSE06+D3, for the relaxed crystal. The force constants come from a coarser k-mesh than usual, and are corrected by the change that r²SCAN shows between the two. The field's k-mesh was a little too coarse. So the response is corrected by two thirds of the change that r²SCAN shows from that mesh to a converged one, since HSE06's electronic permittivity changed by about that share in our tests.", "Our PAW files hold the 4f electrons of Nd in the core, as those of a trivalent ion, so its 4f moments and levels are left out unless a method treats that shell by name."]}, "structure": {"cell": {"a": 5.472, "b": 7.647, "c": 5.383}, "sites": [["Nd", "4c", 0.0456, 0.25, 0.4891], ["Ga", "4a", 0, 0, 0], ["O", "4c", 0.4822, 0.25, 0.5806], ["O", "8d", 0.2109, 0.5431, 0.7113]], "relaxed_in": "HSE06+D3", "starting_structure": "a measured one from the Crystallography Open Database"}, "values": {"electronic_permittivity": 4.22, "static_permittivity": 18.7, "refractive_index": 2.055, "birefringence": 0.033, "lowest_optical_vibration_at_Γ_in_cm⁻¹": 98, "highest_vibration_at_Γ_without_the_longitudinal_shift_in_cm⁻¹": 730, "highest_vibration_at_Γ_with_the_longitudinal_shift_in_cm⁻¹": 730}, "notes_on_the_results": {"notes": ["Our DFT code calculated the response to a field and the vibrations at Γ by perturbation theory in HSE06+D3, for the relaxed crystal. The force constants come from a coarser k-mesh than usual, and are corrected by the change that r²SCAN shows between the two. The field's k-mesh was a little too coarse. So the response is corrected by two thirds of the change that r²SCAN shows from that mesh to a converged one, since HSE06's electronic permittivity changed by about that share in our tests. Uncorrected, its mean is 4.21.", "Electronic permittivity ε∞, with the ions held: 4.22 along a, 4.16 along b and 4.29 along c, with a mean of 4.22. Well below the gap and above the vibrations, the mean gives a refractive index of 2.055, and the birefringence is 0.033.", "Born charges in e, as means over directions: Nd +4.04, Ga +3.33, O1 −2.46 (principal values −2.65, −2.65 and −2.07), O2 −2.46 (principal values −2.74, −2.39 and −2.25).", "Static permittivity, with the ions free and the cell held: 18.8 along a, 18.2 along b and 19.0 along c, with a mean of 18.7. Of the 14.4 that the ions add to the mean, 1.60 comes from the vibration at 308 cm⁻¹ (kinetic energy 58% Ga and 32% O), 1.59 from that at 291 cm⁻¹ (62% O and 33% Ga) and 1.53 from that at 283 cm⁻¹ (62% Ga and 38% O). The lowest vibration that adds 0.1 or more is at 125 cm⁻¹ (77% Nd and 20% Ga), and adds 0.18. The polar vibrations' mean frequency, weighted by what each adds and taken over inverse squares, is 251 cm⁻¹.", "Optical vibrations at Γ, without the longitudinal shift, run from 98 to 730 cm⁻¹, and number 57. The lowest one's kinetic energy is 88% Nd, and the highest one's 100% O. With the field that a long polar wave brings, the polar vibrations reach 679 cm⁻¹ at most, so the highest frequency is still the 730 of one that isn't polar."]}, "run_times": {"this_calculation": ["Our DFT code, HSE06+D3 DFPT Γ-point phonons with their ground state (20 atoms, 3×3×3 k-mesh): 15 min on 16 vCPUs (AMD EPYC).", "Our DFT code, r²SCAN DFPT Γ-point phonons with their ground state, 2 runs (20 atoms): 87 s (36 k-points) and 2.2 min (3×3×3 k-mesh) on 16 vCPUs.", "Our DFT code, HSE06 single point (20 atoms, 18 k-points): 72 s on 16 vCPUs (AMD EPYC).", "Our DFT code, HSE06 DFPT permittivity and Born charges with their ground state (20 atoms, 18 k-points): 6.4 min on 16 vCPUs (Intel Xeon).", "Our DFT code, r²SCAN DFPT permittivity and Born charges with their ground state, 2 runs (20 atoms): 57 s (18 k-points) and 2.8 min (36 k-points, 144-point k-mesh for the field's response in a reduced basis) on 16 vCPUs (Intel Xeon).", "Together these used 8.1 vCPU-hours."]}}